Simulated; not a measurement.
{"title": "On SnF₄(001), one Sn atom takes 3 CH₃COO in exchange for the surface's halide", "sort": "ligand exchange", "process": "A model of a step in thermal atomic layer etching. Materials and reagents are varied systematically, so this pair needn't be a known or workable etch.", "surface": "SnF₄(001). The reacting atom is one of the top Sn atoms, chosen for its low coordination. It starts with 6 F as neighbours, of which 2 F are terminal.", "notation": "Each energy is that of its equation's right side less the left, so it's negative where energy is released. What isn't in square brackets is a gas.", "series": [{"series": "On fluorides and fluorinated surfaces, a metal atom takes 3 CH₃COO in exchange for the surface's halide", "what_changes": "the surface", "here": "SnF₄(001)"}, {"series": "On SnF₄(001), one Sn atom takes 3 of an anionic ligand in exchange for the surface's halide", "what_changes": "the ligand", "here": "CH₃COO"}, {"series": "On SnF₄(001), one Sn atom takes one CH₃COO after another", "what_changes": "their number", "here": 3}], "method": {"slab": "The slab was cut from the crystal, at r²SCAN+rVV10's lattice, as a stoichiometric and nonpolar one whose ending the learned potential PET-MAD chose. Both its sides were relaxed in r²SCAN+rVV10 before its lowest atoms were held. For this record DFT relaxed all but the 40 held atoms of the slab's 150 (Sn₃₀F₁₂₀), in a periodic cell of 12.84 by 12.84 Å at 90° (1.65 nm²) that is 30 Å high.", "dft": "Plane-wave PAW DFT in our DFT code, with a cutoff of 570 eV (around which the plane waves fade out), the Γ point alone, Gaussian smearing of 0.02 eV and a dipole correction. Each gas is one molecule in a box, at the same cutoff. Structures were converged on r²SCAN+rVV10's own forces, to 0.03 eV/Å unless a doubt says otherwise, by our optimiser, in which a learned potential only chooses the next point. Each energy is then a single point with a search for lower electronic states, magnetic ones included. The values in HSE06-D3(BJ), rev-vdW-DF2, RPBE and ωB97M-V are such single points on r²SCAN+rVV10's structures, and not those methods' own minima or saddles. RPBE has no dispersion term, so can put a state that dispersion binds, as it does a large adsorbed molecule, far too high.", "search": "Each changed surface was searched with the potential PET-MAD-S 1.6, learned from r²SCAN without spin, with D3(BJ) added, in 432 to 528 relaxations from random starts, short hot dynamics, ligands placed anew and hops of anions. Only forms in which every ligand is whole and bonded to the reacting atom, and no other metal atom has moved by over 1.6 Å, were counted. Those counts include a deeper search, from new starts and with more moves of anions, for the surface with 2 CH₃COO on its Sn atom and 2 F fewer, the surface with 3 CH₃COO on its Sn atom and 3 F fewer and the surface without its Sn atom and 4 F. The vacancy was also searched without the limit on moves, which gained 0.1 eV at most. Molecules' shapes and spins were searched with the learned potential OrbMol-v2. DFT relaxed the lowest one or few of each, and its own lowest is given. A lower form may exist.", "crystal": "The bulk crystal is SnF₄ in the space group I4/mmm, relaxed in r²SCAN+rVV10, with a 6×6×7 mesh of k-points."}, "known_errors": ["This sort missed our check against the temperatures at which chlorosilanes and TiCl₄ begin to etch fluoride powders, which tests only an order. Over 17 cases, the energy of an atom's whole removal from one flat face in r²SCAN+rVV10 put 28 of 38 like pairs (74%) in the measured order, where the mark was 75% and chance gives 50%. Those cases rest on seven slabs, and no other ligand or sort of surface was tested.", "A search with twice the effort and another seed led DFT to a form of one of the changed surfaces over 0.1 eV lower in 11 of 46 repeated cases (by up to 1.33 eV). Those repeats were made without any deeper search. On halides, slabs with 1.5 to 2.1 times the atoms changed 12 cases' energies by 0.076 eV on average (2.1% of their mean size), and by at most 0.22. VASP, on the same structures and where it found the same total moments, changed 26 cases' energies by 0.035 eV on average (1.3% of their mean size), and by at most 0.18. A finer k-mesh changed 24 cases' energies by 0.007 eV on average (0.2% of their mean size), and by at most 0.08.", "With two or more ligands on the atom, one search alone can miss a far lower form. ", "Molecules and crystals passed our check of the changes between like cases, against measured or tabulated enthalpies, which include the vibrations that these energies lack. r²SCAN+rVV10's mean errors, with their shares of the enthalpies' mean size, were 0.17 eV (5%) for 19 sublimations of halides, 0.10 eV (9%) for 13 gaseous dimers and adducts, 0.31 eV (33%) for 9 gas reactions that each exchange two to four F for Cl (half of it from InF₃ alone) and 0.33 eV (35%) for 4 reactions that form gaseous acetylacetonates. In the first two groups its values mostly lie above the enthalpies. On r²SCAN+rVV10's structures the four shares were 4, 8, 50 and 52% in HSE06-D3(BJ); 11, 10, 39 and 46% in rev-vdW-DF2; 43, 42, 41 and 53% in RPBE; 4, 5, 35 and 24% in ωB97M-V.", "Energies are electronic ones, extrapolated to no smearing, with no zero-point, thermal or entropy terms and no spin–orbit coupling. They hold for this slab and coverage, and the slab's size wasn't varied for this case.", "These are differences between minima. No barrier was calculated, nor any decomposition of the ligands, and each gas is the one written molecule, though some would condense or form larger ones."], "values": [{"quantity": "energy to take up the last ligand from its acid", "definition": "[the surface with 2 CH₃COO on its Sn atom and 2 F fewer] + CH₃COOH → [the surface with 3 CH₃COO on its Sn atom and 3 F fewer] + HF", "eV": {"r²SCAN+rVV10": -0.01, "HSE06-D3(BJ)": -0.15, "rev-vdW-DF2": -0.04, "RPBE": -0.01, "ωB97M-V": -0.04}, "agreement": "The 4 methods with dispersion agree on the sign, and span 0.14 eV."}, {"quantity": "energy for the atom to leave with its ligands", "definition": "[the surface with 3 CH₃COO on its Sn atom and 3 F fewer] → [the surface without its Sn atom and 4 F] + SnF(CH₃COO)₃", "eV": {"r²SCAN+rVV10": 3.98, "HSE06-D3(BJ)": 3.54, "rev-vdW-DF2": 2.95, "RPBE": 0.67, "ωB97M-V": 3.9}, "agreement": "The 4 methods with dispersion agree on the sign, and span 1.03 eV, or 26% of r²SCAN+rVV10's value. RPBE, without dispersion, has the same sign as r²SCAN+rVV10."}, {"quantity": "energy for the atom to leave as its plain halide", "definition": "[the starting surface] → [the surface without its Sn atom and 4 F] + SnF₄", "eV": {"r²SCAN+rVV10": 4.56, "HSE06-D3(BJ)": 4.04, "rev-vdW-DF2": 3.28, "RPBE": 1.47, "ωB97M-V": 4.3}, "agreement": "The 4 methods with dispersion agree on the sign, and span 1.28 eV, or 28% of r²SCAN+rVV10's value. RPBE, without dispersion, has the same sign as r²SCAN+rVV10."}, {"quantity": "energy of the whole removal from this site", "definition": "[the starting surface] + 3 CH₃COOH → [the surface without its Sn atom and 4 F] + SnF(CH₃COO)₃ + 3 HF", "eV": {"r²SCAN+rVV10": 3.77, "HSE06-D3(BJ)": 3.42, "rev-vdW-DF2": 2.65, "RPBE": 1.43, "ωB97M-V": 3.6}, "agreement": "The 4 methods with dispersion agree on the sign, and span 1.12 eV, or 30% of r²SCAN+rVV10's value. RPBE, without dispersion, has the same sign as r²SCAN+rVV10."}, {"quantity": "energy of the whole removal from the bulk crystal", "definition": "[one Sn atom's share of the bulk crystal] + 3 CH₃COOH → SnF(CH₃COO)₃ + 3 HF", "eV": {"r²SCAN+rVV10": 1.34, "HSE06-D3(BJ)": 1.12, "rev-vdW-DF2": 0.84, "RPBE": 0.26, "ωB97M-V": 1.27}, "agreement": "The 4 methods with dispersion agree on the sign, and span 0.50 eV, or 37% of r²SCAN+rVV10's value. RPBE, without dispersion, has the same sign as r²SCAN+rVV10."}], "notes": ["With 3 CH₃COO, the Sn atom has moved 2.3 Å from its site, and is already partly removed."], "states": {"about": "All of these are r²SCAN+rVV10's, unless a key names another method. An atom's number is its place in the cell, and a bonded neighbour is any atom within about 1.3 times the sum of the covalent radii. A slab's gap and edges are those of the whole thin slab at its k-points, surface states and underside included, so they aren't the material's own. Where a molecule has no bound empty level, its LUMO is a state of its box. The dipole is the whole cell's, and is positive where its positive end is on top. Numbers differ from state to state. Positions are those of the reacting atom, its ligands and their bonded neighbours, or of the atoms around a vacancy, with the vacuum along +z.", "each": [{"state": "the starting surface", "formula": "Sn₃₀F₁₂₀", "bonded_neighbours_Å": {"Sn13": "F79 1.87, F80 1.89, F78 2.03, F83 2.03, F117 2.03, F92 2.03"}, "bonds_that_tie_it_to_the_surface_Å": {"Sn13": [2.03, 2.03, 2.03, 2.03]}, "bader_charges_e": {"Sn13": 2.87}, "gap_eV": {"r²SCAN+rVV10": 4.47, "HSE06-D3(BJ)": 5.94}, "band_edges_from_the_vacuum_eV": {"r²SCAN+rVV10": {"highest_filled": -11.32, "lowest_empty": -6.85}, "HSE06-D3(BJ)": {"highest_filled": -12.55, "lowest_empty": -6.61}}, "dipole_e_Å": 0.0, "positions_Å": "Sn13 6.42 0.00 15.54; F78 7.06 1.93 15.56; F79 6.42 0.00 17.41; F80 6.42 0.00 13.65; F83 8.35 -0.64 15.56; F92 5.78 -1.93 15.56; F117 4.49 0.64 15.56"}, {"state": "the surface with 2 CH₃COO on its Sn atom and 2 F fewer", "formula": "Sn₃₀C₄H₆O₄F₁₁₈", "other_starts_relaxed_by_dft_lie_higher_by_eV": [0.0, 0.05, 0.06], "bonded_neighbours_Å": {"Sn13": "F79 1.90, F115 2.06, F82 2.07, F105 2.10, F78 2.25, O156 2.06, O149 2.17"}, "bonds_that_tie_it_to_the_surface_Å": {"Sn13": [2.06, 2.07, 2.1, 2.25]}, "ligands'_bonds_to_metal_atoms_Å": ["CH₃COO: O149–Sn13 2.17, O152–Sn16 2.01", "CH₃COO: O156–Sn13 2.06, O159–Sn4 2.19"], "rise_from_its_starting_place_Å": 0.35, "bader_charges_e": {"Sn13": 2.79, "O149": -1.25, "O152": -1.23, "O156": -1.18, "O159": -1.28, "sum over the ligands": -1.12}, "gap_eV": {"r²SCAN+rVV10": 3.33, "HSE06-D3(BJ)": 4.57}, "dipole_e_Å": 1.39}, {"state": "the surface with 3 CH₃COO on its Sn atom and 3 F fewer", "formula": "Sn₃₀C₆H₉O₆F₁₁₇", "other_starts_relaxed_by_dft_lie_higher_by_eV": [0.1, 0.16, 0.34, 0.34], "bonded_neighbours_Å": {"Sn13": "F82 1.92, F78 2.14, F91 2.18, O162 2.02, O155 2.13, O148 2.16, O158 2.17, C156 2.52"}, "bonds_that_tie_it_to_the_surface_Å": {"Sn13": [2.14, 2.18]}, "ligands'_bonds_to_metal_atoms_Å": ["CH₃COO: O148–Sn13 2.16, O151–Sn16 2.00", "CH₃COO: O155–Sn13 2.13, C156–Sn13 2.52, O158–Sn13 2.17", "CH₃COO: O162–Sn13 2.02, O165–Sn4 2.04"], "rise_from_its_starting_place_Å": 1.87, "bader_charges_e": {"Sn13": 2.71, "O148": -1.25, "O151": -1.23, "O155": -1.21, "O158": -1.2, "O162": -1.25, "O165": -1.23, "sum over the ligands": -1.69}, "gap_eV": {"r²SCAN+rVV10": 3.02, "HSE06-D3(BJ)": 4.19}, "band_edges_from_the_vacuum_eV": {"r²SCAN+rVV10": {"highest_filled": -8.09, "lowest_empty": -5.07}, "HSE06-D3(BJ)": {"highest_filled": -9.01, "lowest_empty": -4.81}}, "dipole_e_Å": 1.6, "positions_Å": "Sn4 10.32 -1.35 15.61; Sn13 5.16 -0.46 17.40; Sn16 5.13 -3.78 15.56; F78 4.43 0.40 15.58; F82 3.50 -1.41 17.28; F91 5.72 -1.88 15.85; O148 5.80 -2.16 18.56; C149 5.62 -3.40 18.54; C150 5.97 -4.21 19.73; O151 5.16 -4.08 17.55; H152 6.09 -3.57 20.61; H153 6.92 -4.71 19.51; H154 5.22 -4.98 19.90; O155 4.67 0.31 19.33; C156 4.72 1.52 18.91; C157 4.39 2.67 19.78; O158 5.04 1.69 17.70; H159 4.33 2.37 20.82; H160 3.43 3.07 19.45; H161 5.13 3.46 19.63; O162 7.10 0.01 17.76; C163 8.26 -0.01 17.27; C164 9.24 0.78 18.06; O165 8.49 -0.65 16.20; H166 8.95 1.83 17.97; H167 10.27 0.65 17.75; H168 9.14 0.51 19.10"}, {"state": "CH₃COOH", "formula": "C₂H₄O₂", "bonded_neighbours_Å": {"H1": "O2 0.97"}, "bader_charges_e": {"H1": 0.59, "O5": -1.23}}, {"state": "HF", "formula": "HF", "bonded_neighbours_Å": {"H1": "F2 0.92"}, "bader_charges_e": {"H1": 0.72, "F2": -0.72}}, {"state": "the surface without its Sn atom and 4 F", "formula": "Sn₂₉F₁₁₆", "other_starts_relaxed_by_dft_lie_higher_by_eV": [0.0, 0.07, 0.16], "bonded_neighbours_Å": {"F82": "Sn4 1.90", "F78": "Sn21 1.90", "F77": "Sn10 1.86", "F79": "Sn20 1.90", "Sn21": "F113 1.88, F78 1.90, F114 1.92, F123 2.08, F112 2.10, F143 2.13", "Sn15": "F92 1.86, F93 1.88, F102 2.00, F124 2.01, F91 2.04", "Sn10": "F77 1.86, F70 1.88, F67 2.00, F68 2.01, F69 2.04", "Sn20": "F105 1.89, F79 1.90, F111 2.02, F75 2.03, F99 2.04, F110 2.04"}, "gap_eV": {"r²SCAN+rVV10": 3.42, "HSE06-D3(BJ)": 4.88}, "dipole_e_Å": 0.05, "positions_Å": "Sn10 7.72 16.62 15.20; Sn15 5.11 9.08 15.18; Sn20 5.14 15.41 11.73; Sn21 2.71 14.12 15.61; F77 7.22 15.30 16.40; F78 4.50 13.52 15.63; F79 5.30 15.49 13.62; F82 8.34 12.18 15.63"}, {"state": "SnF(CH₃COO)₃", "formula": "SnC₆H₉O₆F", "bonded_neighbours_Å": {"Sn1": "F2 1.91, O10 2.14, O17 2.15, O6 2.15, O13 2.19, O3 2.22, O20 2.22, C11 2.52, C4 2.55, C18 2.55"}, "bader_charges_e": {"Sn1": 2.59, "F2": -0.72, "O3": -1.23, "O6": -1.22, "O10": -1.22, "O13": -1.21, "O17": -1.22, "O20": -1.23}, "homo_lumo_gap_eV": {"r²SCAN+rVV10": 5.72, "HSE06-D3(BJ)": 6.89}, "positions_Å": "Sn1 9.53 9.95 8.45; F2 10.25 8.95 9.91; O3 7.63 8.81 8.61; C4 8.00 8.07 7.66; C5 7.17 6.94 7.17; O6 9.13 8.32 7.12; H7 7.12 6.96 6.08; H8 6.17 6.97 7.60; H9 7.66 6.01 7.45; O10 8.45 11.38 7.28; C11 7.95 11.92 8.33; C12 7.06 13.10 8.22; O13 8.26 11.43 9.45; H14 6.56 13.12 7.25; H15 7.67 14.00 8.31; H16 6.34 13.10 9.03; O17 11.31 10.08 7.26; C18 11.73 11.10 7.90; C19 13.04 11.71 7.54; O20 11.02 11.56 8.83; H21 13.83 10.98 7.73; H22 13.06 11.93 6.47; H23 13.23 12.61 8.11"}, {"state": "SnF₄", "formula": "SnF₄", "bonded_neighbours_Å": {"Sn1": "F5 1.88, F4 1.88, F2 1.88, F3 1.88"}, "bader_charges_e": {"Sn1": 2.72, "F5": -0.68}}]}, "run_times": ["r²SCAN+rVV10 relaxation in our DFT code, with the learned potential PET-MAD choosing the steps, 19 runs (145 to 168 atoms): 55 to 319 s each on 16 vCPUs (AMD EPYC, AMD EPYC 9755, Intel Xeon).", "r²SCAN+rVV10 single point in our DFT code, with a search for lower electronic states, 19 runs (145 to 168 atoms): 74 to 365 s each on 16 vCPUs (AMD EPYC, AMD EPYC 9755, Intel Xeon, Intel Xeon 6975P-C).", "search for low forms with the learned potential PET-MAD and D3(BJ), 9 runs (145 to 168 atoms): 1,946 to 8,498 s each on 16 vCPUs (AMD EPYC, Intel Xeon).", "search for low forms with the learned potential PET-MAD and D3(BJ) (150 atoms): 3,029 s on 32 vCPUs (AMD EPYC).", "rev-vdW-DF2 single point in our DFT code, with a search for lower electronic states, 5 runs (145 to 168 atoms): 54 to 190 s each on 16 vCPUs (AMD EPYC, Intel Xeon).", "RPBE single point in our DFT code, with a search for lower electronic states, 5 runs (145 to 168 atoms): 41 to 141 s each on 16 vCPUs (AMD EPYC, Intel Xeon 6975P-C).", "HSE06-D3(BJ) single point in our DFT code, with a search for lower electronic states, 2 runs (145 to 150 atoms): 19 to 20 s each on one H200.", "ωB97M-V single point in our DFT code, with a search for lower electronic states, 2 runs (145 to 150 atoms): 34 to 40 s each on one H200.", "HSE06-D3(BJ) single point in our DFT code, with a search for lower electronic states, 2 runs (162 to 168 atoms): 21 to 29 s each on one H100.", "ωB97M-V single point in our DFT code, with a search for lower electronic states, 2 runs (162 to 168 atoms): 51 to 54 s each on one H100.", "search for a molecule's low forms with the learned potential OrbMol-v2, 4 runs (2 to 23 atoms): 13 to 92 s each on 8 vCPUs (AMD EPYC, Intel Xeon).", "r²SCAN+rVV10 relaxation of a molecule in our DFT code, with the learned potential OrbMol-v2 choosing the steps, 4 runs (2 to 23 atoms): 12 to 76 s each on 16 vCPUs (AMD EPYC, Intel Xeon).", "r²SCAN+rVV10 single point of a molecule in our DFT code, with a search for lower electronic states, 3 runs (2 to 8 atoms): 32 to 40 s each on 8 vCPUs (AMD EPYC).", "rev-vdW-DF2 single point of a molecule in our DFT code, with a search for lower electronic states, 3 runs (2 to 8 atoms): 18 to 25 s each on 8 vCPUs (AMD EPYC).", "RPBE single point of a molecule in our DFT code, with a search for lower electronic states, 3 runs (2 to 8 atoms): 9 to 12 s each on 8 vCPUs (AMD EPYC).", "HSE06-D3(BJ) single point of a molecule in our DFT code, with a search for lower electronic states, 2 runs (2 to 8 atoms): 19 to 28 s each on 8 vCPUs (AMD EPYC).", "ωB97M-V single point of a molecule in our DFT code, with a search for lower electronic states, 2 runs (2 to 8 atoms): 66 to 117 s each on 8 vCPUs (AMD EPYC).", "r²SCAN+rVV10 single point of a molecule in our DFT code, with a search for lower electronic states (23 atoms): 143 s on 16 vCPUs (Intel Xeon).", "rev-vdW-DF2 single point of a molecule in our DFT code, with a search for lower electronic states (23 atoms): 86 s on 16 vCPUs (Intel Xeon).", "RPBE single point of a molecule in our DFT code, with a search for lower electronic states (23 atoms): 28 s on 16 vCPUs (Intel Xeon 6975P-C).", "HSE06-D3(BJ) single point of a molecule in our DFT code, with a search for lower electronic states (23 atoms): 14 s on one H100.", "ωB97M-V single point of a molecule in our DFT code, with a search for lower electronic states (23 atoms): 27 s on one H100.", "HSE06-D3(BJ) single point of a molecule in our DFT code, with a search for lower electronic states (5 atoms): 10 s on one H200.", "ωB97M-V single point of a molecule in our DFT code, with a search for lower electronic states (5 atoms): 13 s on one H200.", "HSE06-D3(BJ) single point in our DFT code, with a search for lower electronic states (145 atoms): 587 s on 16 vCPUs (Intel Xeon 6975P-C).", "ωB97M-V single point in our DFT code, with a search for lower electronic states (145 atoms): 1,337 s on 16 vCPUs (AMD EPYC).", "r²SCAN+rVV10 single point of the bulk crystal in our DFT code, with a search for lower electronic states (5 atoms): 7 s on 16 vCPUs (AMD EPYC).", "rev-vdW-DF2 single point of the bulk crystal in our DFT code, with a search for lower electronic states (5 atoms): 5 s on 16 vCPUs (AMD EPYC).", "RPBE single point of the bulk crystal in our DFT code, with a search for lower electronic states (5 atoms): 6 s on 16 vCPUs (AMD EPYC).", "HSE06-D3(BJ) single point of the bulk crystal in our DFT code, with a search for lower electronic states (5 atoms): 16 s on one H200.", "ωB97M-V single point of the bulk crystal in our DFT code, with a search for lower electronic states (5 atoms): 18 s on one H100."]}